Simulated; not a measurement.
{"formula": "Ba2TiSnO6", "space_group": "Fm-3m", "property": "Seebeck coefficient against doping and temperature", "of": {"carriers": "holes"}, "method": {"name": "Boltzmann equation at a constant relaxation time, on HSE06's bands with spin–orbit coupling, as our own script fitted them to its levels and r²SCAN's", "program": "The DFT code and BoltzTraP2 26.3.1", "known_error": "In our only tests with gaps over 1 eV in r²SCAN, on three oxides and TiCoSb, whose gaps reach 2.2 eV, it fell short of all 14 measured coefficients, typically by a third."}, "notes": ["BoltzTraP2 interpolated the bands from 87 k-points that symmetry leaves distinct, and misses further points near the edges by about 2 meV.", "Each mass is that of one parabolic band with as many holes and the same conductivity or Seebeck coefficient.", "While one sign of carrier conducts, the coefficient depends on how the relaxation time changes with energy, and not on its length. The second set of values has scattering in proportion to the density of states, which in doped crystals missed measurements by more, nearly always falling short, and sometimes had the wrong sign.", "Doping only moves the Fermi level in the static crystal's bands, which is crude at 10²¹ per cm³. Phonon drag and polarons are left out, and whether the crystal can be so doped or so heated isn't calculated.", "The remaining notes are on the crystal's structure and ground state.", "In a wide-gap oxide of Ti, V, Nb, Ta, Mo or W, the gap in r²SCAN is typically 0 to 15% below the measured edge of absorption, by our tests."], "caution": "Some of these results are doubtful; see the notes after them.", "values": {"net_doping_per_cm3": [1e+18, 1e+19, 1e+20, 1e+21], "seebeck_coefficient_microvolt_per_K": {"300 K": [733, 534, 338, 152], "600 K": [808, 610, 412, 217], "900 K": [853, 655, 457, 261]}, "seebeck_coefficient_with_scattering_by_density_of_states_microvolt_per_K": {"300 K": [666, 468, 279, 126], "600 K": [767, 569, 372, 182], "900 K": [812, 614, 416, 221]}, "conductivity_over_relaxation_time_1e18_per_ohm_m_s": {"300 K": [0.015, 0.15, 1.5, 15], "600 K": [0.014, 0.14, 1.4, 14], "900 K": [0.013, 0.13, 1.3, 12]}, "fermi_level_below_the_valence_band_top_eV": {"300 K": [-0.15, -0.09, -0.03, 0.05], "600 K": [-0.36, -0.24, -0.12, 0.01], "900 K": [-0.59, -0.41, -0.23, -0.04]}, "conductivity_mass_in_electron_masses": {"300 K": [1.8, 1.8, 1.8, 1.9], "600 K": [2.0, 2.0, 2.0, 2.1], "900 K": [2.2, 2.2, 2.2, 2.3]}, "seebeck_mass_in_electron_masses": {"300 K": [6.4, 6.4, 6.4, 6.2], "600 K": [5.7, 5.7, 5.7, 5.5], "900 K": [5.4, 5.4, 5.4, 5.3]}, "highest_power_factor_over_relaxation_time_1e10_W_per_m_K2_s": {"300 K": 35, "600 K": 64, "900 K": 84}, "doping_at_that_power_factor_per_cm3": {"300 K": 9e+20, "600 K": 1e+21, "900 K": 1e+21}, "seebeck_coefficient_at_that_power_factor_microvolt_per_K": {"300 K": 158, "600 K": 217, "900 K": 261}, "gap_of_these_bands_eV": 4.48}, "structure": {"cell": {"a": 8.124}, "sites": [["Ba", "8c", 0.25, 0.25, 0.25], ["Ti", "4a", 0, 0, 0], ["Sn", "4b", 0.5, 0.5, 0.5], ["O", "24e", 0.2441, 0, 0]], "relaxed_in": "r²SCAN", "starting_structure": "a calculated one from the Alexandria database"}, "ground_state": {"method": "r²SCAN", "program": "dft", "energy_above_hull_meV_per_atom": 0, "magnetic_order": "none"}, "notes_on_the_results": {"notes": ["The bands are r²SCAN's, corrected by a fit to HSE06's own levels at 72 k-points. Near the edges the fit misses a point that is left out of it by about 13 meV, on average.", "The bands have a gap of 4.48 eV, against a gap of 3.41 eV in r²SCAN with spin–orbit coupling.", "Within 0.3 eV of their top, the valence bands have maxima at Γ (one valley, shared by 2 bands), at Γ (one valley, 0.02 eV lower), at a point near k = (0.19, 0.19, 0.04) (one valley, 0.24 eV lower) and at Γ (one valley, shared by 2 bands, 0.24 eV lower). Here k is in the reciprocal axes of the conventional cell. Near the conduction band's bottom the fit misses one of HSE06's own levels by 27 meV. Valleys with a barrier of under 15 meV between them count as one.", "The highest power factor is sought among the dopings of 10¹⁷ to 10²¹ per cm³ that give the coefficient the carriers' own sign, and leave the Fermi level within 0.5 eV of the gap. At 600 and 900 K it is still rising at one of those limits."]}, "run_times": {"this_property": ["r²SCAN+SOC single point with band energies, 5 runs (10 atoms, 4×4×4 k-mesh): from 11 s (bands at 4 k-points) to 19 s (bands at 15 k-points) on 4 vCPUs (Intel Xeon), summing to 76 s.", "r²SCAN+SOC single point with band energies (10 atoms, 4×4×4 k-mesh, bands at 70 k-points): 13 s on 16 vCPUs (Intel Xeon).", "Gaussian-process model of a hybrid's correction to the bands, 4 runs: 1 to 2 s each on 4 vCPUs (AMD EPYC), summing to 6 s.", "HSE06+SOC single point with band energies, 3 runs (10 atoms, 3×3×3 k-mesh, light settings): from 54 s (bands at 20 k-points) to 60 s (bands at 28 k-points) on 16 vCPUs (Intel Xeon), summing to 2.9 min.", "BoltzTraP2, band interpolation and Boltzmann transport (10 atoms, 13 bands, 87 irreducible k-points): 7 s on 4 vCPUs (AMD EPYC).", "BoltzTraP2, band interpolation and search for valleys (10 atoms, 13 bands, 87 irreducible k-points): 3 s on 4 vCPUs (AMD EPYC).", "Together these used 56 vCPU-minutes."]}}